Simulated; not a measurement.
{"material": "amorphous Hf₀.₅Mg₀.₅O₁.₂₉N₀.₁₄ on 3C-SiC", "family": "amorphous insulators on silicon, germanium and other cubic channels", "design": {"channel": "3C-SiC", "host": "Mg", "guest": "Hf", "share": 0.5, "nitrogen": 0.1}, "what": "band alignment of amorphous Hf₀.₅Mg₀.₅O₁.₂₉N₀.₁₄ and 3C-SiC(001), as the mean of 10 stacks", "method": "A stack is periodic, with two abrupt interfaces on 3C-SiC(001), and has no native oxide, interlayer, hydrogen or fixed charge. Both of the channel's faces end in Si. The insulator has just enough extra anions to take the electrons of the faces' cut bonds. The insulator was melted and quenched between the faces by the learned potential PET-MAD, with every mass set to 25 u, under restraints that keep the channel whole, its back bonds free of anions, the anions apart and the film unpolarised. Then r²SCAN relaxed it for up to about eight steps at one k-point, with the channel's inner planes held, and lined up the two sides by the potentials at their atoms. The insulator's edges are medians over 6 cells of the glass alone, which PET-MAD quenched and r²SCAN relaxed. They are from PBE0 with 1/ε∞ of exact exchange, in one snapshot of PET-MAD's zero-point and 300 K vibrations. The channel's edges are HSE06's at r²SCAN's lattice, with the valence edge raised as spin–orbit coupling raises r²SCAN's. The code is our DFT code, but for the channel's lattice and spin–orbit shift and the glass's ε∞, which are VASP's. The optical permittivity is from r²SCAN in VASP.", "check_against_measurements": {"summary": "This method failed its check, against internal photoemission from one group on 12 channels and photoemission from seven groups on silicon. Between channels, a change in the insulator's conduction edge over the channel's valence edge was 0.68 eV off (root mean square), where 0.5 was allowed and predicting no change gives 0.70. A change of insulator was 0.69 eV off for electrons, against 0.64, and 0.87 for holes, against 0.92. Without silica, both were about twice as far off as predicting no change. Against internal photoemission, the conduction edges of insulators other than silica lay 0.5 eV too low on silicon, on average, and 0.5 eV too high on germanium. Barriers for holes were 0.7 eV too high on average, and Al₂O₃'s and HfO₂'s on silicon 0.9 to 2.3 eV too high. Nine of the alloy channels weren't compared, SiGe among them. The channel's gap, which the barrier for electrons subtracts, is unchecked, as are the density, the permittivity and the bonds.", "properties": {}}, "caveats": ["The potential feels no long-range field, and it sets where the ions near the interface end up, and so the interface's dipole. Melting eight pairs again in r²SCAN moved their mean barriers by up to 0.7 eV, and the standard errors leave that out.", "A stack has a gap if r²SCAN gives it over 0.3 eV at its one k-point. The others are averaged in, and the mean is unsound if they are the majority.", "By our own rule, a cell is partly crystallised if its cations' strongest Bragg peak is over half a perfect crystal's. Glassy ones have 0.15 to 0.4 of it, and some lie between.", "The hybrid's gaps of these glasses can miss those of real films by about 2 eV either way. Silica's is 9.9 eV against a measured 8.9 (Afanas'ev and Stesmans, 2000)."], "percent_of_stacks_with_a_gap": 100.0, "channel_gap_ev": 2.221, "values": {"electron_barrier_ev": 2.402, "hole_barrier_ev": 0.667, "insulator_gap_ev": 5.29, "density_g_cm3": 6.862, "optical_permittivity": 3.842}, "standard_errors_of_sampling": {"electron_barrier_ev": 0.055, "hole_barrier_ev": 0.085, "insulator_gap_ev": 0.055, "density_g_cm3": 0.076, "optical_permittivity": 0.041}, "standard_deviation_between_stacks_ev": 0.171, "with_the_glass_edges_from": {"r2scan": {"electron_barrier_ev": 1.871, "hole_barrier_ev": -0.266}, "hse06": {"electron_barrier_ev": 2.118, "hole_barrier_ev": 0.343}, "dielectric_dependent_pbe0_at_rest": {"electron_barrier_ev": 2.501, "hole_barrier_ev": 0.763}}, "partly_crystallised_but_counted_with_the_rest": {"stacks": "0 of 10", "cells_of_the_glass": "0 of 6"}, "definitions": "The barrier for holes is the channel's valence edge less the insulator's, and that for electrons is the insulator's conduction edge less the channel's. By our own rule, the glass's valence edge passes over one filled level for every 20 anions, which in oxides usually puts it 0.2 to 0.7 eV under the highest, and with nitrogen can put it further. Its conduction edge passes over up to as many empty levels that are spread over fewer than ten atoms.", "run_times": ["r²SCAN and HSE06 on the channel's crystal in our DFT code (8 atoms): 9 s on 16 vCPUs (AMD EPYC).", "melt, quench and vibrations of the glass with PET-MAD, 6 runs (112 atoms): 1,973 to 2,738 s each on 4 vCPUs (AMD EPYC).", "r²SCAN relaxation of the glass in our DFT code, 6 runs (112 atoms): 167 to 360 s each on 16 vCPUs (AMD EPYC, Intel Xeon).", "levels of the glass in our DFT code, once with HSE06 and twice with dielectric-dependent PBE0, 6 runs (112 atoms): 385 to 897 s each on 16 vCPUs (AMD EPYC, Intel Xeon).", "melt and quench of the insulator on the channel with PET-MAD, 10 runs (241 atoms): 989 to 1,797 s each on 16 vCPUs (AMD EPYC, Intel Xeon).", "r²SCAN relaxation of the stack in our DFT code, 10 runs (241 atoms): 132 to 267 s each on 16 vCPUs (AMD EPYC, Intel Xeon)."]}